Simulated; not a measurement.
{"formula": "Ba12Pd5Pt", "space_group": "C2/m", "property": "orbital make-up of the electronic states", "method": {"name": "r²SCAN+rVV10, with Löwdin's projections of the states", "program": "our DFT code", "known_error": "In our tests on 61 crystals, our DFT code and VASP agreed within 0.05 eV on a centre and 1 point on a share nine times in ten, but another choice of orbitals often changes a share by 10 to 60% of itself, and typically moves a centre by 0.1 eV, or by 0.3 for an early metal's d and 0.7 for a metal's p."}, "notes": ["Our DFT code projects the states on free atoms' orbitals, made orthogonal by Löwdin's method, and our own script averages over energy, so counts and shares are approximate.", "A shell's centre is the mean energy of the middle 80% of its filled states, over all its element's atoms, and its marks are the means around their 10% and 90% points. Its count includes its share of the bonds, so a formally empty shell has one too.", "Energies are from the Fermi level, and states are counted down to −12 eV, or −17 for Ba 5p. A shell may have gaps between its marks, so its centre is a mean and needn't be a level. Weight in a distant band can pull a mark far out, and the centre too.", "Densities of states are of both spins, and are converged to about 5%, except beside narrow peaks and in dips. Those at the Fermi level are averaged over about 0.1 eV, so beside a steep edge they take in its tail.", "The rest of the states lies in shells that aren't named, such as most elements' outer s, or in no orbital, as between the atoms. Most metals' empty p shells aren't projected on, so their neighbours' counts and shares take in part of that weight.", "The empty d shell of Ba is projected on for the shares, and not for the counts.", "The d shell of Ba is wide enough to take in part of the neighbours' states, so its weight at the Fermi level can be too high.", "These states are calculated without spin–orbit coupling, which would split Ba 5p and Pt 5d."], "values": {"filled_shells": {"Ba 5p": {"electrons_per_atom": 6.0, "centre_eV": -14.26, "lower_mark_eV": -14.5, "upper_mark_eV": -14.1}, "Pd 4d": {"electrons_per_atom": 9.7, "centre_eV": -2.98, "lower_mark_eV": -3.2, "upper_mark_eV": -2.8}, "Pt 5d": {"electrons_per_atom": 9.5, "centre_eV": -3.08, "lower_mark_eV": -3.3, "upper_mark_eV": -2.8}}, "states_at_the_fermi_level_per_eV_per_atom": 0.45, "mean_states_per_eV_per_atom_in_ranges_from_the_fermi_level": {"−1.5 to 0 eV": 0.44, "−0.3 to 0 eV": 0.37, "0 to 0.3 eV": 0.69, "0 to 1.5 eV": 1.27}, "shares_at_the_fermi_level_percent": {"Ba 5d": 68, "Pd 4d": 2, "the rest": 30}, "states_at_the_fermi_level_per_eV_per_atom_of_its_element": {"Ba 5d": 0.46, "Pd 4d": 0.025, "Pt 5d": 0.027}}, "structure": {"cell": {"a": 7.912, "b": 13.692, "c": 15.111, "beta": 100.13}, "sites": [["Ba", "4i", 0.132, 0, 0.3856], ["Ba", "4i", 0.2945, 0, 0.8846], ["Ba", "8j", 0.1266, 0.3351, 0.3857], ["Ba", "8j", 0.2055, 0.1667, 0.1154], ["Pd", "2a", 0, 0, 0], ["Pd", "4g", 0, 0.3333, 0], ["Pd", "4h", 0, 0.1667, 0.5], ["Pt", "2d", 0, 0.5, 0.5]], "relaxed_in": "r²SCAN+rVV10", "starting_structure": "a calculated one from the Alexandria database"}, "ground_state": {"method": "r²SCAN+rVV10", "program": "our DFT code", "energy_above_hull_meV_per_atom": 2, "magnetic_order": "none"}, "notes_on_the_results": {"notes": ["Within 1.5 eV of the Fermi level the density of states, per eV and atom and averaged over about 0.1 eV, is highest (2.13) at the upper end of that range. Within 1.5 eV of the Fermi level it is lowest (0.11) at −1.35 eV."]}, "run_times": {"this_property": ["Our DFT code, r²SCAN+rVV10 single point with density of states, 2 runs (18 atoms, 108 k-points, 500-point k-mesh for the density of states): 2.5 to 3.5 min each on 16 vCPUs.", "Of these, the runs added for the analysis of the shells (methods run: r²SCAN+rVV10) used 57 vCPU-minutes.", "Of these, the runs added for the analysis of the Fermi level (methods run: r²SCAN+rVV10) used 40 vCPU-minutes.", "A calculation may also rest on runs that weren't added for it."]}}